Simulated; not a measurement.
{"formula": "KNaTcBr6", "space_group": "P-31c", "property": "refractive index and optical absorption", "method": {"name": "r²SCAN+rVV10 by independent particles, moved to HSE06's gap, without excitons, local fields, phonons or spin–orbit coupling", "program": "dft", "known_error": "We have no test on magnets, and in our tests on 54 other crystals with direct gaps over 1.2 eV, it missed the refractive index measured below the gap by 3% on average."}, "notes": ["In a magnet one shift for all transitions is crude, and those within an ion's own shell, which colour many such crystals, are missing.", "The onsets share the error of HSE06's gap. In our one test on a magnet of a 4d or 5d metal HSE06's gap was about 2 eV wider than the measured one, and in 44 magnetic insulators of 3d metals it missed by 0.7 eV on average.", "The remaining notes are on the crystal's structure and ground state.", "Without a U, the gap in r²SCAN+rVV10 of a compound with moments on an open d shell can be several times too narrow.", "r²SCAN+rVV10 can choose the wrong magnetic order, or give one to a crystal that really has none."], "caution": "Some of these results are doubtful; see the notes after them.", "values": {"refractive_index_at_long_wavelengths": 1.95, "electronic_permittivity": 3.8, "refractive_index_at_589_nm": 2.07, "refractive_index_at_589_nm_by_polarisation": {"across c": 2.07, "along c": 2.08}, "birefringence_at_long_wavelengths": 0.01, "birefringence_at_589_nm": 0.019, "abbe_number": 8.3, "onset_of_direct_absorption_at_1_per_μm_eV": 2.95, "onset_above_band_gap_eV": 0.05, "onset_of_direct_absorption_at_10_per_μm_eV": 3.07, "direct_absorption_at_589_nm_per_μm": 0, "efficiency_of_an_ideal_solar_cell_0.5_μm_thick_by_direct_absorption_percent": 5.1}, "structure": {"cell": {"a": 7.188, "c": 13.011}, "sites": [["K", "2b", 0, 0, 0], ["Na", "2c", "1/3", "2/3", 0.25], ["Tc", "2d", "2/3", "1/3", 0.25], ["Br", "12i", 0.0411, 0.3901, 0.6367]], "relaxed_in": "r²SCAN+rVV10", "starting_structure": "a calculated one from the Alexandria database"}, "ground_state": {"method": "r²SCAN+rVV10", "program": "dft", "energy_above_hull_meV_per_atom": 44, "magnetic_order": "antiferromagnetic"}, "notes_on_the_results": {"notes": ["Every transition is moved up by 0.94 eV, which makes the least direct gap 2.92 eV, as in HSE06. That is also its band gap, to within 0.02 eV.", "The transition across r²SCAN+rVV10's least direct gap is weak: its Kane energy 2|p|²/m is 0.02 eV, as a mean over polarisations (0.01 across c and 0.05 along c). The first transition at that point whose mean Kane energy is 1 eV or more lies 1.62 eV higher.", "The polarisations' onsets lie close together: their spread, from where one reaches 1 per μm to where all do, is 0.04 eV.", "Up to 10 eV, the mean ε₂, smoothed by 0.1 eV, has 6 peaks, of which the lowest in energy and the most prominent are 4.3 at 3.8 eV, 3.1 at 4.5 eV, 5.0 at 6.0 eV and 4.1 at 6.7 eV.", "Sunlight (AM1.5G) offers 2.4 mA/cm² above the band gap of 2.91 eV, of which a film 500 nm thick on a mirror, with no reflection at its front, absorbs 2.1. With only the radiative loss of a perfect absorber with that gap, a film's efficiency would be 5.1%.", "The order of its spins splits polarisations that the given structure makes alike, so the spread of the onsets is unsure, and the birefringence may owe something to that order."]}, "run_times": {"this_property": ["HSE06 single point with band energies (36 atoms, 4 k-points, bands at 8 k-points, spin-polarised): 3.5 min on 32 vCPUs (Intel Xeon).", "r²SCAN+rVV10 single point with independent-particle optics (36 atoms, 54 k-points, 370 bands, k·p interpolation between the k-points, spin-polarised): 2.2 min on 16 vCPUs (AMD EPYC).", "r²SCAN+rVV10 single point with independent-particle optics (36 atoms, 54 k-points, 1 k-point for the optics, 90 empty bands, spin-polarised): 2.6 min on 16 vCPUs (Intel Xeon).", "Together these used 3.2 vCPU-hours."]}}